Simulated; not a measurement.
{"formula": "SrCaIrO6", "space_group": "P-31c", "property": "Bader charges", "method": {"name": "r²SCAN, with Bader's analysis of the density", "program": "our DFT code", "known_error": "In our tests on over 100 crystals, our DFT code's and VASP's mean charges of an element differed by 0.01 e in the median, and by about 0.3 e at most, in perchlorates, where our DFT code's match a calculation with all the electrons."}, "notes": ["A Bader charge is not an oxidation state: in a salt it's usually smaller, and in an alloy it also counts how the atoms share the space.", "Our own script averages the atoms' charges, and gives any maximum of the density on a bond between two like atoms of a non-metal or metalloid to those atoms.", "Electrons between the atoms, as in an electride, count as an atom's unless the density has a maximum there.", "The values leave out spin–orbit coupling.", "The remaining notes are on the crystal's structure and ground state.", "Without a U, r²SCAN can turn an insulating oxide or halide with moments into a metal.", "The magnetic orders were compared without spin–orbit coupling, which is strong on Ir, and can change which is lowest.", "r²SCAN can give a metal moments that are too large, or that the real one lacks, and can choose the wrong order."], "caution": "The crystal's structure or ground state is in some doubt; see the notes after the results.", "values": {"mean_charges_e": {"Sr": 1.69, "Ca": 1.6, "Ir": 2.61, "O": -0.98}, "mean_basin_volumes_Å3": {"Sr": 17.8, "Ca": 11.9, "Ir": 9.7, "O": 16.0}}, "structure": {"cell": {"a": 5.594, "c": 9.994}, "sites": [["Sr", "2b", 0, 0, 0], ["Ca", "2c", "1/3", "2/3", 0.25], ["Ir", "2d", "2/3", "1/3", 0.25], ["O", "12i", 0.0579, 0.3944, 0.6434]], "relaxed_in": "r²SCAN", "starting_structure": "a calculated one from the Alexandria database"}, "ground_state": {"method": "r²SCAN", "program": "our DFT code", "energy_above_hull_meV_per_atom": 164, "magnetic_order": "ferromagnetic"}, "notes_on_the_results": {"notes": ["The remaining notes are on the crystal's structure and ground state.", "The Ir ions lie on a symmetry axis and, by a rough count from the net moment, may have their d level partly filled. Uniform strains that split it led to no clearly lower state, but no run started from a Jahn–Teller distortion that alternates from ion to ion. So r²SCAN could have missed a gap that needs such a distortion, or an order of the orbitals or charges."]}, "run_times": {"this_property": ["Our DFT code, r²SCAN single point with Bader charges (18 atoms, 384 k-points, spin-polarised): 37 s on 16 vCPUs (AMD EPYC)."]}}